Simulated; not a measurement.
{"formula": "Mg30MnSnO32", "space_group": "P4/mmm", "property": "refractive index and optical absorption", "method": {"name": "r²SCAN+U by independent particles, moved to HSE06's gap, without excitons, local fields, phonons or spin–orbit coupling", "program": "dft", "known_error": "We have no test on magnets, and in our tests on 54 other crystals with direct gaps over 1.2 eV, it missed the refractive index measured below the gap by 3% on average."}, "notes": ["In a magnet one shift for all transitions is crude, and those within an ion's own shell, which colour many such crystals, are missing.", "The onsets share the error of HSE06's gap. In our tests on eight chalcogenides of divalent manganese, HSE06 missed the measured gap by 0.3 eV on average, and was about 1 eV too narrow in the one oxide.", "The remaining notes are on the crystal's structure and ground state.", "In our tests on oxides, the gap in r²SCAN with a U missed measured ones by 0.5 eV on average, and was about as often too wide as too narrow.", "r²SCAN+U can choose the wrong magnetic order, or give one to a crystal that really has none."], "structure": {"cell": {"a": 8.517, "c": 8.512}, "sites": [["Mg", "1a", 0, 0, 0], ["Mg", "1b", 0, 0, 0.5], ["Mg", "2e", 0, 0.5, 0.5], ["Mg", "2f", 0, 0.5, 0], ["Mg", "4j", 0.2486, 0.2486, 0], ["Mg", "4k", 0.2456, 0.2456, 0.5], ["Mg", "8s", 0.2493, 0, 0.2495], ["Mg", "8t", 0.2441, 0.5, 0.2465], ["Mn", "1c", 0.5, 0.5, 0], ["Sn", "1d", 0.5, 0.5, 0.5], ["O", "2g", 0, 0, 0.2493], ["O", "2h", 0.5, 0.5, 0.235], ["O", "4i", 0, 0.5, 0.2477], ["O", "4l", 0.248, 0, 0], ["O", "4m", 0.2464, 0, 0.5], ["O", "4n", 0.2397, 0.5, 0], ["O", "4o", 0.2291, 0.5, 0.5], ["O", "8r", 0.2504, 0.2504, 0.2501]], "relaxed_in": "r²SCAN+U (U = 1.7 eV on Mn)", "starting_structure": "a calculated one from the Materials Project"}, "values": {"refractive_index_at_long_wavelengths": 1.81, "electronic_permittivity": 3.26, "refractive_index_at_589_nm": 1.86, "refractive_index_at_589_nm_by_polarisation": {"across c": 1.85, "along c": 1.88}, "birefringence_at_long_wavelengths": 0.025, "birefringence_at_589_nm": 0.036, "abbe_number": 16, "onset_of_direct_absorption_at_1_per_μm_eV": 3.0, "onset_above_band_gap_eV": 0.33, "onset_of_direct_absorption_at_10_per_μm_eV": 3.46, "direct_absorption_at_589_nm_per_μm": 0, "efficiency_of_an_ideal_solar_cell_0.5_μm_thick_by_direct_absorption_percent": 4.3}, "ground_state": {"method": "r²SCAN+U", "program": "dft", "energy_above_hull_meV_per_atom": 69, "magnetic_order": "antiferromagnetic"}, "notes_on_the_results": {"notes": ["Every transition is moved up by 0.55 eV, which makes the least direct gap 2.86 eV, as in HSE06. The band gap in HSE06 is 2.68 eV, and without phonons nothing is absorbed between the two. The calculated cell, of 128 atoms, is nearly 64 copies of a smaller one, whose bands it folds together, so the least direct gap here may be an indirect gap of that smaller cell.", "The transition across r²SCAN+U's least direct gap is forbidden or nearly so: its Kane energy 2|p|²/m is under 0.01 eV. No transition at that point up to 3.0 eV higher has a mean Kane energy of 1 eV.", "Up to 10 eV, the mean ε₂, smoothed by 0.1 eV, has peaks of 1.3 at 3.7 eV, 1.5 at 4.2 eV, 0.28 at 5.7 eV and 2.3 at 8.5 eV.", "Sunlight (AM1.5G) offers 4.2 mA/cm² above the band gap of 2.68 eV, of which a film 500 nm thick on a mirror, with no reflection at its front, absorbs 2.0 by direct transitions. With only the radiative loss of a perfect absorber with that gap, a film's efficiency would be 4.3%.", "The remaining notes are on the crystal's structure and ground state.", "The spins lie 8.5 Å or more apart and hardly couple, so they would be paramagnetic at all but the lowest temperatures."]}, "run_times": {"this_property": ["HSE06 single point with band energies (128 atoms, 4 k-points, bands at 3 k-points, spin-polarised): 3.3 min on 32 vCPUs (Intel Xeon).", "r²SCAN+U single point with independent-particle optics (128 atoms, 3×3×3 k-mesh, 833 bands, k·p interpolation between the k-points, spin-polarised): 9.7 min on 16 vCPUs (Intel Xeon).", "r²SCAN+U single point with independent-particle optics (128 atoms, 3×3×3 k-mesh, 1 k-point for the optics, 174 empty bands, spin-polarised): 4.8 min on 16 vCPUs (Intel Xeon).", "Together these used 5.6 vCPU-hours."]}}